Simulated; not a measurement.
{"material": "amorphous Ti₀.₆Al₀.₄O₁.₁N₀.₄₇ on Si", "family": "amorphous insulators on silicon, germanium and other cubic channels", "design": {"channel": "Si", "host": "Ti", "guest": "Al", "share": 0.4, "nitrogen": 0.3}, "what": "one periodic stack of amorphous Ti₀.₆Al₀.₄O₁.₁N₀.₄₇ and Si(001), with two interfaces", "formula": "Al20Ti30N28O64Si88", "method": "A stack is periodic, with two abrupt interfaces on Si(001), and has no native oxide, interlayer, hydrogen or fixed charge. The insulator has just enough extra anions to take the electrons of the faces' cut bonds. The insulator was melted and quenched between the faces by the learned potential PET-MAD, with every mass set to 25 u, under restraints that keep the channel whole, its back bonds free of anions, the anions apart and the film unpolarised. Then r²SCAN relaxed it for up to about eight steps at one k-point, with the channel's inner planes held, and lined up the two sides by the potentials at their atoms. The insulator's edges are medians over 6 cells of the glass alone, which PET-MAD quenched and r²SCAN relaxed. They are from PBE0 with 1/ε∞ of exact exchange, in one snapshot of PET-MAD's zero-point and 300 K vibrations. The channel's edges are HSE06's at r²SCAN's lattice, with the valence edge raised as spin–orbit coupling raises r²SCAN's. The code is our DFT code, but for the channel's lattice and spin–orbit shift and the glass's ε∞, which are VASP's.", "check_against_measurements": {"summary": "This method failed its check, against internal photoemission from one group on 12 channels and photoemission from seven groups on silicon. Between channels, a change in the insulator's conduction edge over the channel's valence edge was 0.68 eV off (root mean square), where 0.5 was allowed and predicting no change gives 0.70. A change of insulator was 0.69 eV off for electrons, against 0.64, and 0.87 for holes, against 0.92. Without silica, both were about twice as far off as predicting no change. Against internal photoemission, the conduction edges of insulators other than silica lay 0.5 eV too low on silicon, on average, and 0.5 eV too high on germanium. Barriers for holes were 0.7 eV too high on average, and Al₂O₃'s and HfO₂'s on silicon 0.9 to 2.3 eV too high. Nine of the alloy channels weren't compared, SiGe among them. The channel's gap, which the barrier for electrons subtracts, is unchecked, as are the density, the permittivity and the bonds.", "properties": {}}, "caveats": ["The potential feels no long-range field, and it sets where the ions near the interface end up, and so the interface's dipole. Melting eight pairs again in r²SCAN moved their mean barriers by up to 0.7 eV, and the standard errors leave that out.", "A stack has a gap if r²SCAN gives it over 0.3 eV at its one k-point. The others are averaged in, and the mean is unsound if they are the majority.", "By our own rule, a cell is partly crystallised if its cations' strongest Bragg peak is over half a perfect crystal's. Glassy ones have 0.15 to 0.4 of it, and some lie between.", "The hybrid's gaps of these glasses can miss those of real films by about 2 eV either way. Silica's is 9.9 eV against a measured 8.9 (Afanas'ev and Stesmans, 2000)."], "against_photoemission": "This very pair wasn't compared. In the check's TiO₂ on Si, the barrier for holes is 1.13 eV above one group's measured value. Nitrogen moves the valence edge, and this design may miss by another amount.", "this_stack": {"electron_barrier_ev": null, "hole_barrier_ev": null, "r2scan_gap_at_one_k_point_ev": 0.015}, "mean_of_all_stacks": {"electron_barrier_ev": null, "hole_barrier_ev": null, "percent_with_a_gap": 10.0}, "partly_crystallised": false, "strongest_bragg_peak_of_the_cations": 0.181, "mean_atom_of_the_channel_faces": {"bonds_to_insulator_anions": 2.0, "bonds_to_insulator_cations": 0.125, "bonds_along_the_face": 0.0, "share_with_under_four_bonds": 0.0}, "largest_force_left_ev_angstrom": 0.149, "quench_ps": 14.1, "structure_from_learned_potential": {"lattice_angstrom": [[10.88, 0.0, 0.0], [0.0, 10.88, 0.0], [0.0, 0.0, 30.78]], "sites_fractional": [["Si", 0.0108, 0.0169, 0.448], ["Si", 0.2047, 0.2251, 0.4444], ["Si", 0.999, 0.5141, 0.4372], ["Si", 0.2246, 0.7088, 0.4463], ["Si", 0.5048, 0.0148, 0.4374], ["Si", 0.7129, 0.2151, 0.445], ["Si", 0.5239, 0.5183, 0.4406], ["Si", 0.727, 0.7241, 0.4445], ["Si", 0.1104, 0.367, 0.3954], ["Si", 0.3631, 0.132, 0.3991], ["Si", 0.1224, 0.869, 0.4045], ["Si", 0.3733, 0.6205, 0.3982], ["Si", 0.6241, 0.3686, 0.3986], ["Si", 0.8669, 0.117, 0.401], ["Si", 0.6213, 0.8689, 0.3984], ["Si", 0.8644, 0.6282, 0.3956], ["Si", 0.9887, 0.2412, 0.3532], ["Si", 0.2449, 0.9959, 0.3563], ["Si", 0.9986, 0.7525, 0.3551], ["Si", 0.2471, 0.4934, 0.3543], ["Si", 0.4943, 0.2506, 0.354], ["Si", 0.7474, 0.9939, 0.3544], ["Si", 0.4953, 0.7479, 0.3537], ["Si", 0.7471, 0.4947, 0.3533], ["Si", 0.125, 0.125, 0.3093], ["Si", 0.375, 0.375, 0.3093], ["Si", 0.125, 0.625, 0.3093], ["Si", 0.375, 0.875, 0.3093], ["Si", 0.625, 0.125, 0.3093], ["Si", 0.875, 0.375, 0.3093], ["Si", 0.625, 0.625, 0.3093], ["Si", 0.875, 0.875, 0.3093], ["Si", 0.0, 0.0, 0.2651], ["Si", 0.25, 0.25, 0.2651], ["Si", 0.0, 0.5, 0.2651], ["Si", 0.25, 0.75, 0.2651], ["Si", 0.5, 0.0, 0.2651], ["Si", 0.75, 0.25, 0.2651], ["Si", 0.5, 0.5, 0.2651], ["Si", 0.75, 0.75, 0.2651], ["Si", 0.125, 0.375, 0.2209], ["Si", 0.375, 0.125, 0.2209], ["Si", 0.125, 0.875, 0.2209], ["Si", 0.375, 0.625, 0.2209], ["Si", 0.625, 0.375, 0.2209], ["Si", 0.875, 0.125, 0.2209], ["Si", 0.625, 0.875, 0.2209], ["Si", 0.875, 0.625, 0.2209], ["Si", 0.0, 0.25, 0.1767], ["Si", 0.25, 0.0, 0.1767], ["Si", 0.0, 0.75, 0.1767], ["Si", 0.25, 0.5, 0.1767], ["Si", 0.5, 0.25, 0.1767], ["Si", 0.75, 0.0, 0.1767], ["Si", 0.5, 0.75, 0.1767], ["Si", 0.75, 0.5, 0.1767], ["Si", 0.125, 0.125, 0.1325], ["Si", 0.375, 0.375, 0.1325], ["Si", 0.125, 0.625, 0.1325], ["Si", 0.375, 0.875, 0.1325], ["Si", 0.625, 0.125, 0.1325], ["Si", 0.875, 0.375, 0.1325], ["Si", 0.625, 0.625, 0.1325], ["Si", 0.875, 0.875, 0.1325], ["Si", 0.9942, 0.0061, 0.0907], ["Si", 0.2488, 0.253, 0.0887], ["Si", 0.0048, 0.4949, 0.086], ["Si", 0.2491, 0.7474, 0.0909], ["Si", 0.5021, 0.0044, 0.0901], ["Si", 0.7498, 0.2564, 0.0841], ["Si", 0.5023, 0.5057, 0.0851], ["Si", 0.7478, 0.7494, 0.0879], ["Si", 0.1299, 0.3683, 0.0387], ["Si", 0.3841, 0.1361, 0.0473], ["Si", 0.1305, 0.8842, 0.0526], ["Si", 0.369, 0.6351, 0.0428], ["Si", 0.6369, 0.3946, 0.0367], ["Si", 0.8741, 0.1203, 0.0413], ["Si", 0.6203, 0.8792, 0.0457], ["Si", 0.8857, 0.6326, 0.0446], ["Si", 0.0445, 0.1909, 0.0009], ["Si", 0.2653, 0.9941, 0.0088], ["Si", 0.9936, 0.7869, 0.0068], ["Si", 0.2745, 0.4888, 0.9962], ["Si", 0.4839, 0.2801, 0.0002], ["Si", 0.7653, 0.9728, 0.9977], ["Si", 0.4617, 0.7938, 0.0009], ["Si", 0.7869, 0.5209, 0.9898], ["O", 0.0014, 0.2157, 0.9495], ["N", 0.3626, 0.1934, 0.6344], ["O", 0.0852, 0.6229, 0.7079], ["N", 0.3563, 0.8972, 0.9771], ["O", 0.0191, 0.278, 0.5334], ["Ti", 0.8994, 0.3249, 0.9206], ["N", 0.5659, 0.181, 0.8661], ["O", 0.8757, 0.4109, 0.9712], ["O", 0.8628, 0.5807, 0.8264], ["O", 0.3359, 0.3309, 0.7148], ["N", 0.4628, 0.7209, 0.8286], ["Ti", 0.0421, 0.1125, 0.5348], ["Ti", 0.7172, 0.0376, 0.7081], ["N", 0.3864, 0.4787, 0.7878], ["O", 0.1476, 0.1774, 0.7106], ["Ti", 0.8185, 0.995, 0.6061], ["O", 0.8512, 0.9692, 0.7347], ["Ti", 0.8941, 0.4001, 0.8259], ["O", 0.9302, 0.2588, 0.8553], ["Ti", 0.3522, 0.4144, 0.5237], ["N", 0.6929, 0.9922, 0.9491], ["N", 0.2411, 0.8099, 0.8849], ["N", 0.5852, 0.9173, 0.6995], ["N", 0.2706, 0.0484, 0.811], ["Ti", 0.5316, 0.615, 0.6015], ["Ti", 0.6549, 0.3414, 0.867], ["O", 0.7646, 0.2623, 0.4911], ["Al", 0.0797, 0.5481, 0.6556], ["N", 0.5157, 0.7839, 0.538], ["O", 0.6391, 0.5729, 0.7855], ["O", 0.6246, 0.2367, 0.5988], ["O", 0.8313, 0.3856, 0.5718], ["Al", 0.6278, 0.1336, 0.9231], ["Al", 0.8337, 0.8925, 0.5254], ["O", 0.073, 0.8274, 0.6513], ["O", 0.8864, 0.2725, 0.7252], ["O", 0.7132, 0.7475, 0.8776], ["O", 0.9368, 0.7279, 0.7662], ["O", 0.0247, 0.4088, 0.6751], ["O", 0.6283, 0.6161, 0.6736], ["Ti", 0.1793, 0.7517, 0.7352], ["Al", 0.8742, 0.4097, 0.6951], ["N", 0.0582, 0.4283, 0.7807], ["O", 0.2341, 0.3234, 0.4852], ["O", 0.7455, 0.2492, 0.9172], ["O", 0.2276, 0.5414, 0.9472], ["O", 0.0076, 0.9417, 0.8225], ["O", 0.4153, 0.9975, 0.563], ["O", 0.9296, 0.8616, 0.5749], ["Ti", 0.5867, 0.8302, 0.8361], ["O", 0.762, 0.4106, 0.6517], ["Ti", 0.7809, 0.2424, 0.6084], ["Al", 0.8017, 0.5153, 0.6029], ["O", 0.2396, 0.2931, 0.9362], ["N", 0.7343, 0.3348, 0.8103], ["O", 0.0679, 0.0832, 0.8798], ["Al", 0.6083, 0.4574, 0.6744], ["N", 0.5189, 0.7854, 0.6263], ["O", 0.6594, 0.1405, 0.7465], ["Al", 0.649, 0.682, 0.5202], ["O", 0.5864, 0.3891, 0.7256], ["Ti", 0.4043, 0.9251, 0.6907], ["Ti", 0.1724, 0.1445, 0.9254], ["Ti", 0.6432, 0.825, 0.9293], ["N", 0.1931, 0.4904, 0.5432], ["O", 0.243, 0.5647, 0.8621], ["Ti", 0.256, 0.6369, 0.5563], ["Ti", 0.6451, 0.1213, 0.8081], ["Al", 0.959, 0.1063, 0.834], ["O", 0.6086, 0.1102, 0.4574], ["O", 0.0477, 0.1574, 0.7847], ["O", 0.7771, 0.6123, 0.9468], ["O", 0.8798, 0.8721, 0.9882], ["O", 0.9448, 0.9847, 0.4977], ["Al", 0.9937, 0.5723, 0.7538], ["Ti", 0.1833, 0.9718, 0.8557], ["Ti", 0.2104, 0.4126, 0.897], ["Ti", 0.8311, 0.6242, 0.888], ["N", 0.3143, 0.7804, 0.6969], ["O", 0.4545, 0.4457, 0.4795], ["Al", 0.101, 0.4003, 0.5082], ["N", 0.9573, 0.4579, 0.4856], ["O", 0.3074, 0.9547, 0.641], ["Ti", 0.9394, 0.7719, 0.6241], ["Al", 0.3016, 0.1983, 0.6882], ["O", 0.5095, 0.444, 0.6302], ["Al", 0.4398, 0.3505, 0.7547], ["N", 0.6837, 0.607, 0.576], ["O", 0.518, 0.8923, 0.8922], ["O", 0.116, 0.6057, 0.4483], ["N", 0.8863, 0.1289, 0.5787], ["N", 0.2083, 0.6745, 0.7876], ["Ti", 0.1414, 0.6839, 0.917], ["Al", 0.3661, 0.9061, 0.9163], ["Ti", 0.5497, 0.9012, 0.5787], ["O", 0.4138, 0.2994, 0.5553], ["Ti", 0.3659, 0.8602, 0.5201], ["O", 0.0499, 0.418, 0.8955], ["O", 0.1214, 0.909, 0.745], ["O", 0.766, 0.1064, 0.6535], ["O", 0.4632, 0.2264, 0.7919], ["Al", 0.3088, 0.0726, 0.5988], ["N", 0.1556, 0.0833, 0.983], ["N", 0.1122, 0.1193, 0.4713], ["N", 0.7754, 0.771, 0.4946], ["O", 0.411, 0.5625, 0.5617], ["O", 0.3917, 0.3964, 0.989], ["O", 0.8094, 0.4459, 0.8837], ["Ti", 0.6408, 0.7834, 0.6669], ["Al", 0.7001, 0.434, 0.7639], ["Ti", 0.1854, 0.055, 0.7577], ["O", 0.9902, 0.6771, 0.8938], ["O", 0.9335, 0.597, 0.6253], ["O", 0.0865, 0.7451, 0.9673], ["O", 0.338, 0.0559, 0.7214], ["N", 0.2685, 0.7282, 0.4995], ["N", 0.7094, 0.9513, 0.5642], ["N", 0.5462, 0.733, 0.9608], ["Al", 0.2978, 0.7122, 0.8387], ["O", 0.2755, 0.3109, 0.8503], ["Al", 0.4717, 0.2918, 0.608], ["O", 0.2612, 0.8084, 0.5781], ["Ti", 0.2346, 0.7932, 0.6372], ["N", 0.3, 0.0545, 0.8959], ["Ti", 0.8875, 0.8881, 0.784], ["Al", 0.7835, 0.6525, 0.7812], ["Ti", 0.2269, 0.4979, 0.8022], ["Ti", 0.0425, 0.2789, 0.7427], ["O", 0.8028, 0.0593, 0.8196], ["O", 0.8046, 0.8394, 0.6503], ["Ti", 0.3801, 0.1766, 0.8413], ["O", 0.4177, 0.9458, 0.4732], ["N", 0.8328, 0.5186, 0.7391], ["O", 0.7354, 0.8047, 0.7962], ["O", 0.5591, 0.98, 0.8097], ["Al", 0.5065, 0.56, 0.8186], ["O", 0.5501, 0.4652, 0.8633], ["O", 0.5236, 0.2043, 0.9581], ["N", 0.624, 0.6155, 0.4651], ["O", 0.1951, 0.6199, 0.624], ["Al", 0.8718, 0.3489, 0.5171], ["O", 0.1693, 0.079, 0.5683]]}, "structure_after_r2scan": {"lattice_angstrom": [[10.88, 0.0, 0.0], [0.0, 10.88, 0.0], [0.0, 0.0, 30.78]], "sites_fractional": [["Si", 0.0154, 0.02, 0.448], ["Si", 0.2096, 0.2268, 0.4437], ["Si", 0.0042, 0.5153, 0.4371], ["Si", 0.2287, 0.7105, 0.446], ["Si", 0.5076, 0.0173, 0.4359], ["Si", 0.7178, 0.2147, 0.4444], ["Si", 0.5282, 0.5185, 0.4403], ["Si", 0.7323, 0.7256, 0.4436], ["Si", 0.1143, 0.3685, 0.3949], ["Si", 0.3652, 0.1341, 0.398], ["Si", 0.1244, 0.8705, 0.4047], ["Si", 0.376, 0.6202, 0.3983], ["Si", 0.6276, 0.3686, 0.3985], ["Si", 0.8697, 0.1166, 0.4005], ["Si", 0.6239, 0.8695, 0.3981], ["Si", 0.8685, 0.6282, 0.3952], ["Si", 0.9906, 0.2426, 0.3532], ["Si", 0.2456, 0.997, 0.356], ["Si", 0.0013, 0.7535, 0.3548], ["Si", 0.2489, 0.4952, 0.354], ["Si", 0.497, 0.2519, 0.3536], ["Si", 0.7485, 0.9948, 0.354], ["Si", 0.4969, 0.7484, 0.3538], ["Si", 0.7487, 0.4957, 0.3533], ["Si", 0.125, 0.125, 0.3093], ["Si", 0.375, 0.375, 0.3093], ["Si", 0.125, 0.625, 0.3093], ["Si", 0.375, 0.875, 0.3093], ["Si", 0.625, 0.125, 0.3093], ["Si", 0.875, 0.375, 0.3093], ["Si", 0.625, 0.625, 0.3093], ["Si", 0.875, 0.875, 0.3093], ["Si", 0.0, 0.0, 0.2651], ["Si", 0.25, 0.25, 0.2651], ["Si", 0.0, 0.5, 0.2651], ["Si", 0.25, 0.75, 0.2651], ["Si", 0.5, 0.0, 0.2651], ["Si", 0.75, 0.25, 0.2651], ["Si", 0.5, 0.5, 0.2651], ["Si", 0.75, 0.75, 0.2651], ["Si", 0.125, 0.375, 0.2209], ["Si", 0.375, 0.125, 0.2209], ["Si", 0.125, 0.875, 0.2209], ["Si", 0.375, 0.625, 0.2209], ["Si", 0.625, 0.375, 0.2209], ["Si", 0.875, 0.125, 0.2209], ["Si", 0.625, 0.875, 0.2209], ["Si", 0.875, 0.625, 0.2209], ["Si", 0.0, 0.25, 0.1767], ["Si", 0.25, 0.0, 0.1767], ["Si", 0.0, 0.75, 0.1767], ["Si", 0.25, 0.5, 0.1767], ["Si", 0.5, 0.25, 0.1767], ["Si", 0.75, 0.0, 0.1767], ["Si", 0.5, 0.75, 0.1767], ["Si", 0.75, 0.5, 0.1767], ["Si", 0.125, 0.125, 0.1325], ["Si", 0.375, 0.375, 0.1325], ["Si", 0.125, 0.625, 0.1325], ["Si", 0.375, 0.875, 0.1325], ["Si", 0.625, 0.125, 0.1325], ["Si", 0.875, 0.375, 0.1325], ["Si", 0.625, 0.625, 0.1325], ["Si", 0.875, 0.875, 0.1325], ["Si", 0.9955, 0.0044, 0.0906], ["Si", 0.2508, 0.2511, 0.0886], ["Si", 0.0057, 0.4935, 0.0861], ["Si", 0.2503, 0.7453, 0.0907], ["Si", 0.5045, 0.003, 0.0897], ["Si", 0.751, 0.2554, 0.0842], ["Si", 0.5028, 0.5041, 0.085], ["Si", 0.7488, 0.7483, 0.0879], ["Si", 0.1302, 0.3662, 0.0384], ["Si", 0.3867, 0.1346, 0.0467], ["Si", 0.1319, 0.8825, 0.0524], ["Si", 0.3697, 0.6328, 0.042], ["Si", 0.6366, 0.3917, 0.0363], ["Si", 0.8745, 0.1185, 0.041], ["Si", 0.6222, 0.8765, 0.045], ["Si", 0.8867, 0.6305, 0.0442], ["Si", 0.0467, 0.189, 0.0013], ["Si", 0.2684, 0.9918, 0.0091], ["Si", 0.9942, 0.7859, 0.0069], ["Si", 0.2753, 0.484, 0.9964], ["Si", 0.4845, 0.2778, 0.9991], ["Si", 0.7678, 0.9699, 0.9975], ["Si", 0.4638, 0.79, 0.0005], ["Si", 0.7871, 0.5155, 0.9906], ["O", 0.0065, 0.2126, 0.9491], ["N", 0.3719, 0.186, 0.6347], ["O", 0.0876, 0.625, 0.7068], ["N", 0.3585, 0.895, 0.9768], ["O", 0.0277, 0.2779, 0.5337], ["Ti", 0.8999, 0.3183, 0.9213], ["N", 0.5719, 0.1739, 0.8653], ["O", 0.8772, 0.4064, 0.9712], ["O", 0.8627, 0.5737, 0.8273], ["O", 0.3375, 0.3238, 0.7162], ["N", 0.4671, 0.7154, 0.8283], ["Ti", 0.0451, 0.1117, 0.5374], ["Ti", 0.7232, 0.0332, 0.7075], ["N", 0.3943, 0.4727, 0.787], ["O", 0.1513, 0.1714, 0.709], ["Ti", 0.829, 0.9861, 0.6069], ["O", 0.8555, 0.9591, 0.7336], ["Ti", 0.902, 0.3953, 0.8277], ["O", 0.9303, 0.25, 0.8559], ["Ti", 0.3609, 0.4132, 0.5238], ["N", 0.6943, 0.9885, 0.9488], ["N", 0.2445, 0.8057, 0.8839], ["N", 0.5909, 0.9143, 0.6989], ["N", 0.2746, 0.0489, 0.8103], ["Ti", 0.5424, 0.6081, 0.6032], ["Ti", 0.6612, 0.3356, 0.8663], ["O", 0.7715, 0.2588, 0.4906], ["Al", 0.0851, 0.5459, 0.655], ["N", 0.5228, 0.7859, 0.5343], ["O", 0.6444, 0.5683, 0.7847], ["O", 0.6319, 0.2271, 0.5972], ["O", 0.8384, 0.3785, 0.5715], ["Al", 0.6292, 0.1289, 0.9235], ["Al", 0.8427, 0.8905, 0.5249], ["O", 0.0812, 0.832, 0.6495], ["O", 0.8922, 0.2706, 0.7239], ["O", 0.7167, 0.7439, 0.8774], ["O", 0.9406, 0.7233, 0.7682], ["O", 0.0324, 0.4073, 0.6757], ["O", 0.6284, 0.6085, 0.6689], ["Ti", 0.1889, 0.7469, 0.7347], ["Al", 0.8804, 0.4088, 0.6944], ["N", 0.0633, 0.4259, 0.7797], ["O", 0.2418, 0.326, 0.484], ["O", 0.7471, 0.2444, 0.9174], ["O", 0.2256, 0.5365, 0.9467], ["O", 0.0147, 0.9383, 0.8211], ["O", 0.4233, 0.996, 0.5621], ["O", 0.9392, 0.854, 0.5729], ["Ti", 0.5893, 0.8252, 0.8362], ["O", 0.7689, 0.4074, 0.6511], ["Ti", 0.7886, 0.2331, 0.6076], ["Al", 0.808, 0.5092, 0.6015], ["O", 0.2422, 0.2872, 0.9336], ["N", 0.743, 0.3311, 0.8101], ["O", 0.0719, 0.0775, 0.8792], ["Al", 0.6152, 0.4494, 0.6735], ["N", 0.5322, 0.7815, 0.6237], ["O", 0.6652, 0.1361, 0.7458], ["Al", 0.6558, 0.6806, 0.519], ["O", 0.5932, 0.3843, 0.7252], ["Ti", 0.411, 0.9219, 0.6909], ["Ti", 0.1754, 0.1373, 0.9257], ["Ti", 0.6454, 0.8205, 0.9296], ["N", 0.2009, 0.4931, 0.5411], ["O", 0.25, 0.5582, 0.8608], ["Ti", 0.2648, 0.6368, 0.5558], ["Ti", 0.6468, 0.1144, 0.8073], ["Al", 0.9629, 0.1006, 0.8331], ["O", 0.6105, 0.1123, 0.4562], ["O", 0.0504, 0.1542, 0.7834], ["O", 0.7759, 0.606, 0.9467], ["O", 0.8813, 0.869, 0.9866], ["O", 0.9509, 0.9863, 0.4974], ["Al", 0.9988, 0.5713, 0.7533], ["Ti", 0.1883, 0.9687, 0.8555], ["Ti", 0.2123, 0.4087, 0.8961], ["Ti", 0.8323, 0.6193, 0.8888], ["N", 0.3232, 0.7752, 0.6966], ["O", 0.4655, 0.4443, 0.4805], ["Al", 0.1075, 0.3986, 0.5077], ["N", 0.9631, 0.4556, 0.485], ["O", 0.3213, 0.9486, 0.6401], ["Ti", 0.9502, 0.7677, 0.6227], ["Al", 0.3064, 0.1935, 0.6877], ["O", 0.5166, 0.4335, 0.6296], ["Al", 0.4476, 0.3439, 0.7539], ["N", 0.6891, 0.6014, 0.5743], ["O", 0.5215, 0.8896, 0.8912], ["O", 0.1194, 0.6085, 0.4481], ["N", 0.9015, 0.1218, 0.5784], ["N", 0.2158, 0.6667, 0.7867], ["Ti", 0.1435, 0.6812, 0.918], ["Al", 0.3707, 0.9007, 0.9163], ["Ti", 0.559, 0.8984, 0.5763], ["O", 0.4167, 0.2946, 0.5551], ["Ti", 0.3727, 0.8635, 0.5186], ["O", 0.0528, 0.4114, 0.8918], ["O", 0.1302, 0.9028, 0.7452], ["O", 0.7746, 0.0995, 0.6529], ["O", 0.4717, 0.2208, 0.7915], ["Al", 0.3167, 0.0682, 0.5981], ["N", 0.1577, 0.0815, 0.9834], ["N", 0.1168, 0.1222, 0.4692], ["N", 0.7828, 0.7698, 0.4936], ["O", 0.4185, 0.5628, 0.5618], ["O", 0.3917, 0.393, 0.9864], ["O", 0.8138, 0.4397, 0.8843], ["Ti", 0.6487, 0.7796, 0.6663], ["Al", 0.7078, 0.4307, 0.7632], ["Ti", 0.1892, 0.0514, 0.757], ["O", 0.9932, 0.6685, 0.8939], ["O", 0.9408, 0.5912, 0.6237], ["O", 0.0882, 0.7465, 0.9667], ["O", 0.3422, 0.0522, 0.7212], ["N", 0.2753, 0.7304, 0.499], ["N", 0.7192, 0.948, 0.5644], ["N", 0.5431, 0.7291, 0.9586], ["Al", 0.3014, 0.7063, 0.8385], ["O", 0.2813, 0.3089, 0.8477], ["Al", 0.48, 0.2836, 0.6069], ["O", 0.2683, 0.8072, 0.5778], ["Ti", 0.2408, 0.7912, 0.636], ["N", 0.3038, 0.05, 0.895], ["Ti", 0.8886, 0.885, 0.7845], ["Al", 0.7888, 0.6483, 0.7818], ["Ti", 0.2355, 0.4907, 0.8014], ["Ti", 0.0477, 0.2759, 0.7411], ["O", 0.8075, 0.0508, 0.8179], ["O", 0.812, 0.8284, 0.6495], ["Ti", 0.3829, 0.1732, 0.8404], ["O", 0.418, 0.9494, 0.4712], ["N", 0.8376, 0.5185, 0.7379], ["O", 0.7375, 0.7998, 0.7961], ["O", 0.5614, 0.9735, 0.8085], ["Al", 0.5133, 0.5554, 0.8179], ["O", 0.5567, 0.4589, 0.8621], ["O", 0.5227, 0.2038, 0.9562], ["N", 0.6286, 0.6177, 0.4631], ["O", 0.1997, 0.6193, 0.6238], ["Al", 0.879, 0.3456, 0.5167], ["O", 0.1766, 0.0742, 0.5688]]}, "definitions": "The barrier for holes is the channel's valence edge less the insulator's, and that for electrons is the insulator's conduction edge less the channel's. By our own rule, the glass's valence edge passes over one filled level for every 20 anions, which in oxides usually puts it 0.2 to 0.7 eV under the highest, and with nitrogen can put it further. Its conduction edge passes over up to as many empty levels that are spread over fewer than ten atoms.", "notes_on_the_results": {"why_null": "Most of this design's stacks have no gap, so charge can cross their interfaces and pin the line-up. The mean barriers are left null, as are those of each stack with no gap."}, "run_times": ["r²SCAN and HSE06 on the channel's crystal in our DFT code (8 atoms): 26 s on 16 vCPUs (Intel Xeon).", "melt, quench and vibrations of the glass with PET-MAD, 6 runs (115 atoms): 2,040 to 2,178 s each on 4 vCPUs (AMD EPYC).", "r²SCAN relaxation of the glass in our DFT code, 6 runs (115 atoms): 214 to 501 s each on 16 vCPUs (AMD EPYC, Intel Xeon).", "levels of the glass in our DFT code, once with HSE06 and twice with dielectric-dependent PBE0, 6 runs (115 atoms): 278 to 1,029 s each on 16 vCPUs (AMD EPYC, Intel Xeon).", "melt and quench of the insulator on the channel with PET-MAD, 10 runs (230 atoms): 605 to 1,536 s each on 16 vCPUs (AMD EPYC, Intel Xeon).", "r²SCAN relaxation of the stack in our DFT code, 10 runs (230 atoms): 121 to 441 s each on 16 vCPUs (AMD EPYC, Intel Xeon)."]}